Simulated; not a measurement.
{"formula": "CaHfCl6", "space_group": "P-31c", "property": "refractive index and optical absorption", "method": {"name": "r²SCAN+rVV10 by independent particles, moved to HSE06's gap, without excitons, local fields, phonons or spin–orbit coupling", "program": "dft", "known_error": "In our tests on 54 crystals with direct gaps over 1.2 eV, it missed the refractive index measured below the gap by 3% on average, while Abbe numbers were about a quarter too high, and absorption near the edge was often only half the measured."}, "notes": ["Local fields would lower the index and the absorption most for light polarised perpendicular to its layers. In our tests on four layered semiconductors, that index less the one within the layers was 0.2 to 0.6 too high, so a large birefringence may be half the real one, and a small one many times too small or of the wrong sign.", "The onsets rest on HSE06's gap, which is too narrow in such halides, and leave out excitons, which lower a real edge and so take back part of that error. In our tests on five, that gap lay from 1.5 eV under the measured edge of absorption to 0.3 above it.", "The remaining notes are on the crystal's structure and ground state.", "The gap of a halide in r²SCAN+rVV10 is typically 25 to 35% too narrow, by our tests."], "caution": "Some of these results are doubtful; see the notes after them.", "structure": {"cell": {"a": 6.687, "c": 11.598}, "sites": [["Ca", "2a", 0, 0, 0.25], ["Hf", "2c", "1/3", "2/3", 0.25], ["Cl", "12i", 0.0377, 0.3633, 0.1272]], "relaxed_in": "r²SCAN+rVV10", "starting_structure": "a guess, made by putting other elements into another crystal's structure, and relaxing or resizing it with learned potentials"}, "values": {"refractive_index_at_long_wavelengths": 1.77, "electronic_permittivity": 3.14, "refractive_index_at_589_nm": 1.81, "refractive_index_at_589_nm_by_polarisation": {"across c": 1.81, "along c": 1.79}, "birefringence_at_long_wavelengths": 0.015, "birefringence_at_589_nm": 0.016, "abbe_number": 33, "onset_of_direct_absorption_at_1_per_μm_eV": 5.67, "onset_above_band_gap_eV": 0.13, "onset_of_direct_absorption_at_10_per_μm_eV": 5.75, "direct_absorption_at_589_nm_per_μm": 0, "efficiency_of_an_ideal_solar_cell_0.5_μm_thick_by_direct_absorption_percent": 0.0}, "ground_state": {"method": "r²SCAN+rVV10", "program": "dft", "energy_above_hull_meV_per_atom": 0, "magnetic_order": "none"}, "notes_on_the_results": {"notes": ["Every transition is moved up by 0.94 eV, which makes the least direct gap 5.67 eV, as in HSE06. The band gap in HSE06 is 5.54 eV, and without phonons nothing is absorbed between the two.", "The transition across r²SCAN+rVV10's least direct gap, at Γ, is weak: its Kane energy 2|p|²/m is 0.85 eV, as a mean over polarisations (0.00 across c and 2.5 along c). The first transition at that point whose mean Kane energy is 1 eV or more lies 0.28 eV higher. But absorption is strong just above that gap, so the transition across the least direct gap doesn't describe the edge.", "The polarisations' onsets lie close together: their spread, from where one reaches 1 per μm to where all do, is 0.04 eV.", "Up to 13 eV, the mean ε₂, smoothed by 0.1 eV, has 5 peaks, of which the lowest in energy and the most prominent are 5.8 at 6.3 eV, 4.0 at 8.9 eV, 5.2 at 9.7 eV and 4.0 at 10.4 eV.", "Spin–orbit coupling, which is left out, narrows the least direct gap by 0.08 eV, and may move the onsets by as much."]}, "run_times": {"this_property": ["HSE06 single point with band energies (16 atoms, 18 k-points, bands at 5 k-points): 21 s on 16 vCPUs (AMD EPYC).", "r²SCAN+rVV10 single point with independent-particle optics (16 atoms, 48 k-points, 178 bands, k·p interpolation between the k-points): 65 s on 4 vCPUs (AMD EPYC).", "r²SCAN+rVV10 single point with independent-particle optics (16 atoms, 48 k-points, 1 k-point for the optics, 65 empty bands): 30 s on 4 vCPUs (AMD EPYC).", "Together these used 12 vCPU-minutes."]}}